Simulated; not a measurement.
{"formula": "LaTaON2", "space_group": "P1", "property": "orbital make-up of the electronic states", "method": {"name": "r²SCAN, with Löwdin's projections of the states", "program": "our DFT code", "known_error": "In our tests on 61 crystals, our DFT code and VASP agreed within 0.05 eV on a centre and 1 point on a share nine times in ten, but another choice of orbitals often changes a share by 10 to 60% of itself, and typically moves a centre by 0.1 eV, or by 0.3 for an early metal's d and 0.7 for a metal's p."}, "notes": ["Our DFT code projects the states on free atoms' orbitals, made orthogonal by Löwdin's method, and our own script averages over energy, so counts and shares are approximate.", "A shell's centre is the mean energy of the middle 80% of its filled states, over all its element's atoms, and its marks are the means around their 10% and 90% points. Its count includes its share of the bonds, so a formally empty shell has one too.", "What a shell has below the lowest energy that is counted, as in the 2s bands of N, O and F, is left out, so its count can be short.", "Energies are from the valence-band top, and states are counted down to −12 eV. A shell may have gaps between its marks, so its centre is a mean and needn't be a level. Weight in a distant band can pull a mark far out, and the centre too.", "The shares of the highest filled and the lowest empty state are means over any states that are degenerate with them. Those within 0.3 eV can differ, since a flatter band nearby can outweigh that state.", "The rest of the states lies in shells that aren't named, such as most elements' outer s, or in no orbital, as between the atoms. Most metals' empty p shells aren't projected on, so their neighbours' counts and shares take in part of that weight.", "The d shell of La is wide enough to take in part of the neighbours' states, so its weight in the filled states can be too high.", "The f shell of La is empty in the free atom, so its count is mixed in from other states, and its weight in the filled states depends much on the projection.", "r²SCAN puts the empty f levels of La too low, so their share of the lowest empty states can be too high.", "These states are calculated without spin–orbit coupling, which would split Ta 5d.", "The remaining notes are on the crystal's structure and ground state.", "The gap in r²SCAN is typically 20 to 30% too narrow, by our tests."], "caution": "The crystal's structure or ground state is in some doubt; see the notes after the results.", "values": {"filled_shells": {"La 5d": {"electrons_per_atom": 1.2, "centre_eV": -2.98, "lower_mark_eV": -4.8, "upper_mark_eV": -0.9}, "La 4f": {"electrons_per_atom": 0.2, "centre_eV": -1.9, "lower_mark_eV": -4.1, "upper_mark_eV": -0.5}, "Ta 5d": {"electrons_per_atom": 2.5, "centre_eV": -3.62, "lower_mark_eV": -5.2, "upper_mark_eV": -1.5}, "O 2p": {"electrons_per_atom": 4.9, "centre_eV": -3.5, "lower_mark_eV": -5.3, "upper_mark_eV": -1.4}, "N 2p": {"electrons_per_atom": 4.1, "centre_eV": -2.3, "lower_mark_eV": -4.4, "upper_mark_eV": -0.6}}, "shares_within_0.3_eV_of_the_valence_band_top_percent": {"N 2p": 81, "La 5d": 6, "O 2p": 4, "La 4f": 3, "Ta 5d": 3, "the rest": 3}, "shares_within_0.3_eV_of_the_conduction_band_bottom_percent": {"Ta 5d": 75, "La 5d": 9, "N 2p": 7, "La 4f": 5, "O 2p": 2, "the rest": 1}, "shares_of_the_highest_filled_state_percent": {"N 2p": 81, "La 5d": 9, "O 2p": 3, "La 4f": 2, "Ta 5d": 1, "the rest": 2}, "shares_of_the_lowest_empty_state_percent": {"Ta 5d": 79, "La 5d": 14, "N 2p": 2, "O 2p": 2, "La 4f": 1, "the rest": 1}}, "structure": {"cell": {"a": 5.764, "b": 9.883, "c": 9.885, "alpha": 108.97, "beta": 90.03, "gamma": 90.04}, "sites": [["La", "1a", 0, 0, 0], ["La", "1a", 0.0024, 0.5029, 0.5033], ["La", "1a", 0.4836, 0.7467, 0.745], ["La", "1a", 0.4877, 0.2481, 0.2481], ["La", "1a", 0.4984, 0.4823, 0.9823], ["La", "1a", 0.5035, 0.9808, 0.4809], ["La", "1a", 0.9838, 0.234, 0.7333], ["La", "1a", 0.9869, 0.7385, 0.2375], ["Ta", "1a", 0.0036, 0.3776, 0.1215], ["Ta", "1a", 0.0071, 0.1151, 0.3694], ["Ta", "1a", 0.0065, 0.8656, 0.6061], ["Ta", "1a", 0.474, 0.1131, 0.872], ["Ta", "1a", 0.5042, 0.3621, 0.6047], ["Ta", "1a", 0.5064, 0.611, 0.3667], ["Ta", "1a", 0.5059, 0.8756, 0.1174], ["Ta", "1a", 0.9737, 0.612, 0.872], ["O", "1a", 0.2195, 0.7739, 0.9666], ["O", "1a", 0.252, 0.5351, 0.7283], ["O", "1a", 0.4013, 0.7437, 0.2345], ["O", "1a", 0.4048, 0.2597, 0.7489], ["O", "1a", 0.7157, 0.0161, 0.7074], ["O", "1a", 0.7541, 0.2535, 0.9483], ["O", "1a", 0.9011, 0.2314, 0.2217], ["O", "1a", 0.9049, 0.747, 0.7366], ["N", "1a", 0.057, 0.9985, 0.4926], ["N", "1a", 0.0614, 0.4971, 0.9909], ["N", "1a", 0.2098, 0.2773, 0.4809], ["N", "1a", 0.2102, 0.4823, 0.2694], ["N", "1a", 0.2207, 0.9862, 0.7662], ["N", "1a", 0.2442, 0.0184, 0.2228], ["N", "1a", 0.2471, 0.7348, 0.5146], ["N", "1a", 0.2566, 0.2334, 0.0173], ["N", "1a", 0.5562, 0.4927, 0.4879], ["N", "1a", 0.5625, 0.9901, 0.9827], ["N", "1a", 0.7102, 0.4984, 0.205], ["N", "1a", 0.7115, 0.2157, 0.4969], ["N", "1a", 0.7217, 0.7154, 0.9996], ["N", "1a", 0.7447, 0.7587, 0.461], ["N", "1a", 0.7445, 0.965, 0.2507], ["N", "1a", 0.7568, 0.4678, 0.7479]], "relaxed_in": "r²SCAN", "starting_structure": "a calculated one from the Open Quantum Materials Database"}, "ground_state": {"method": "r²SCAN", "program": "our DFT code", "energy_above_hull_meV_per_atom": 0, "magnetic_order": "none"}, "notes_on_the_results": {"notes": ["The remaining notes are on the crystal's structure and ground state.", "Learned potentials relaxed some other structures of this formula and put them higher, and DFT didn't calculate them, so one may still be lower."]}, "run_times": {"this_property": ["Our DFT code, r²SCAN single point with density of states (40 atoms, 45 k-points, 360-point k-mesh for the density of states): 12 min on 16 vCPUs (Intel Xeon)."]}}